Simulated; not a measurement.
{"material": "Ni₃Si on AlN(0001)", "family": "contacts to nitride semiconductors", "design": {"semiconductor": "AlN", "face": "(0001)", "contact": "Ni3Si"}, "name": "Ni₃Si on AlN(0001)", "semiconductor": "AlN", "semiconductor_face": "(0001)", "contact": "Ni3Si", "contact_structure": "Cu₃Au type", "contact_space_group": "Pm-3m", "spin": "none, so any magnetic order is left out", "terminating_element": null, "segregated_element": null, "method": "Periodic cells of alternating semiconductor and contact, each with two interfaces and its own orientation of the contact, which takes the strain. The learned potential PET-MAD chose each cell's endings and arrangement. Our DFT code then relaxed all but the semiconductor's middle in r²SCAN (PAW, 480 eV). A barrier joins r²SCAN's Fermi level to the bulk's HSE06 band edges through the electrostatic potential in that middle, with spin–orbit coupling in the valence edge. It is the named face's, and the interface energy is the mean of that face's and the opposite one's. The interface energy is against the bulk semiconductor and the strained contact, whose strain energy is the learned potential's, at the chemical potentials given, which are in the middle of any range that is left free, and against the pure element for any added atoms. That with no reservoir has each cell at the potentials that favour it least, of those that the two crystals allow. A relaxation has settled once its forces are under 0.12 eV/Å and the next step promises under 0.03 eV, or once they are under 0.35 eV/Å and two steps have gained under 0.03 eV.", "check_against_measurements": {"summary": "This method failed its comparison with measurements on such contacts. Against published electron barriers of 13 contacts on GaN and AlN, it was 1.16 eV off (root mean square), though studies of n-type and p-type layers differ by more than that among themselves. Within one study, the difference between two contacts was 1.00 eV off, which is worse than the 0.42 eV of predicting none. AlGaN₂, BN, most compounds and interface energies are unchecked. That comparison came before the search was made to favour stoichiometric faces, and a rerun of most of its cases was still worse than predicting none. The calculated gaps of GaN and AlN are 3.15 and 5.61 eV, against a measured 3.43 (Liu et al., MRS Proceedings) and 6.02 (Physical Review B 82, 075208, 2010). So these values are this method's, and aren't known to be a real contact's.", "properties": {}}, "notes": ["with one cell, the barrier is that of the arrangement found, and another search could give a different one", "on this polar face the barrier is rough, as the potential's slope in the semiconductor's middle is followed in a straight line to the face", "every interface is clean and at 0 K; the search lets the outer 3 to 4 Å of each crystal mix, which for a reactive metal can take up most or all of the contact, as that may be only 11 Å thick", "the search is short and can miss the lowest arrangement, and the barriers have no image lowering or band bending", "the k-mesh is shifted to leave out the zone's centre, so states at a band's very edge aren't sampled; a negative barrier means that the Fermi level lies in the band, and its size is rough", "VASP supplied the band edges' small steps from the k-mesh to the true extrema, and the spin–orbit shift", "in choosing the cells, any more or less N than a stoichiometric face has was priced at whichever end of the semiconductor's range of chemical potentials favours it least", "the search could add or remove outer atoms, so the element that meets the contact needn't be the one that usually ends this face"], "electron_barrier_eV": 3.04, "hole_barrier_eV": 2.57, "hse06_band_gap_eV": 5.61, "interface_energy_J_per_m2": 2.31, "interface_energy_with_no_reservoir_J_per_m2": 2.63, "values_are": "means over the cells", "cells_without_a_result": 0, "barrier_standard_error_eV": 0.27, "barrier_standard_error_is": "from the 0.27 eV by which such a contact's cells usually scatter", "chemical_potentials_against_the_elements_eV": {"Al": -1.63, "N": -1.63, "Ni": -0.29, "Si": -0.87}, "cells": [{"contact_face": "(111)", "contact_strains_percent": [-3.2, -3.2], "area_angstrom2": 58.5, "formula": "Al63N63Ni58Si22", "electron_barrier_eV": 3.04, "hole_barrier_eV": 2.57, "interface_energy_J_per_m2": 2.31, "rough_electron_barrier_at_the_opposite_face_eV": 2.59, "k_mesh": [4, 4, 1], "largest_force_eV_per_angstrom": 0.016, "relaxation_settled": true, "thickest_mixed_layer_angstrom": 0.0, "contact_atoms": 80, "contact_atoms_over_3.6_angstrom_from_the_semiconductors": 59, "structure_from_the_learned_potential": {"lattice_angstrom": [[-1.553, 8.069, 0.0], [-6.212, -5.38, 0.0], [-1.118, -3.944, 36.984]], "species": ["Si", "Si", "Si", "Ni", "Ni", "Ni", "Ni", "Ni", "Ni", "Ni", "Ni", "Ni", "Ni", "Ni", "Ni", "Ni", "Si", "Si", "Si", "Ni", "N", "N", "N", "N", "N", "N", "N", "Al", "Al", "Al", "Al", "Al", "Al", "Al", "N", "N", "N", "N", "N", "N", "N", "Al", "Al", "Al", "Al", "Al", "Al", "Al", "N", "N", "N", "N", "N", "N", "N", "Al", "Al", "Al", "Al", "Al", "Al", "Al", "N", "N", "N", "N", "N", "N", "N", "Al", "Al", "Al", "Al", "Al", "Al", "Al", "N", "N", "N", "N", "N", "N", "N", "Al", "Al", "Al", "Al", "Al", "Al", "Al", "N", "N", "N", "N", "N", "N", "N", "Al", "Al", "Al", "Al", "Al", "Al", "Al", "N", "N", "N", "N", "N", "N", "N", "Al", "Al", "Al", "Al", "Al", "Al", "Al", "N", "N", "N", "N", "N", "N", "N", "Al", "Al", "Al", "Al", "Al", "Al", "Al", "N", "N", "N", "N", "N", "N", "N", "Al", "Al", "Al", "Al", "Al", "Al", "Al", "Ni", "Ni", "Ni", "Ni", "Ni", "Ni", "Ni", "Si", "Ni", "Si", "Si", "Si", "Ni", "Ni", "Ni", "Ni", "Si", "Ni", "Ni", "Ni", "Ni", "Ni", "Si", "Si", "Ni", "Ni", "Ni", "Si", "Si", "Si", "Ni", "Ni", "Ni", "Ni", "Ni", "Ni", "Ni", "Ni", "Ni", "Si", "Si", "Si", "Ni", "Ni", "Ni", "Ni", "Ni", "Ni", "Ni", "Ni", "Ni", "Si", "Si", "Si", "Ni", "Ni", "Ni", "Ni", "Ni", "Ni"], "cartesian_positions_angstrom": [[-5.679, 0.374, -14.116], [-4.159, 4.827, -14.057], [-1.042, 1.247, -14.033], [-4.922, 2.617, -14.141], [-2.591, 3.033, -14.087], [-6.463, -1.902, -14.025], [-3.398, 0.798, -14.089], [-7.205, 2.109, -14.017], [-1.817, 5.241, -14.014], [-4.898, -3.685, -13.951], [-1.822, -1.037, -13.768], [-4.178, -1.388, -13.53], [-6.448, -0.395, -12.097], [-3.717, 2.245, -12.105], [-1.312, 2.58, -12.029], [-0.501, 0.082, -11.992], [-2.88, 0.103, -12.019], [-5.22, -2.632, -11.987], [-2.382, 5.888, -11.99], [-5.873, 3.134, -11.99], [-4.662, 2.682, -10.392], [-3.05, 5.423, -10.379], [-4.684, -2.682, -10.274], [-3.116, -0.05, -10.25], [-6.21, -0.018, -10.206], [-6.209, -5.368, -10.129], [-1.555, 2.67, -10.125], [-4.628, 4.48, -9.794], [-6.205, 1.766, -9.7], [-4.689, -0.889, -9.648], [-3.118, 1.794, -9.673], [-1.523, 4.459, -9.65], [-1.535, -0.883, -9.608], [-6.238, -3.602, -9.588], [-4.644, 4.486, -7.871], [-6.198, 1.794, -7.789], [-4.652, -0.905, -7.772], [-3.123, 1.782, -7.785], [-1.569, 4.49, -7.763], [-1.568, -0.905, -7.748], [-6.2, -3.585, -7.721], [-4.663, 2.697, -7.189], [-6.213, 0.002, -7.175], [-4.64, -2.696, -7.171], [-1.561, 2.69, -7.169], [-3.115, 5.371, -7.162], [-7.754, 2.68, -7.165], [-3.117, 0.001, -7.15], [-4.647, -2.692, -5.282], [-6.211, -0.002, -5.281], [-3.108, 0.002, -5.269], [-4.66, 2.698, -5.292], [0.001, -0.008, -5.274], [-1.558, 2.688, -5.277], [-3.113, 5.374, -5.278], [-6.211, -3.589, -4.683], [-1.554, 4.481, -4.677], [-4.66, -0.899, -4.674], [-6.21, 1.792, -4.678], [-1.554, -0.899, -4.674], [-3.109, 1.797, -4.674], [-4.659, 4.481, -4.666], [-6.212, -3.586, -2.781], [-1.553, 4.483, -2.781], [-4.659, -0.897, -2.781], [-6.212, 1.793, -2.781], [-1.553, -0.897, -2.781], [-3.106, 1.793, -2.781], [-4.659, 4.483, -2.781], [-4.659, -2.69, -2.193], [-6.212, 0.0, -2.193], [-3.106, 0.0, -2.193], [-4.659, 2.69, -2.193], [0.0, 0.0, -2.193], [-1.553, 2.69, -2.193], [-3.106, 5.38, -2.193], [-4.659, -2.69, -0.294], [-6.212, 0.0, -0.294], [-3.106, 0.0, -0.294], [-4.659, 2.69, -0.294], [0.0, 0.0, -0.294], [-1.553, 2.69, -0.294], [-3.106, 5.38, -0.294], [-6.212, -3.586, 0.294], [-1.553, 4.483, 0.294], [-4.659, -0.897, 0.294], [-6.212, 1.793, 0.294], [-1.553, -0.897, 0.294], [-3.106, 1.793, 0.294], [-4.659, 4.483, 0.294], [-6.212, -3.586, 2.193], [-1.553, 4.483, 2.193], [-4.659, -0.897, 2.193], [-6.212, 1.793, 2.193], [-1.553, -0.897, 2.193], [-3.106, 1.793, 2.193], [-4.659, 4.483, 2.193], [-4.659, -2.69, 2.781], [-6.212, 0.0, 2.781], [-3.106, 0.0, 2.781], [-4.659, 2.69, 2.781], [0.0, 0.0, 2.781], [-1.553, 2.69, 2.781], [-3.106, 5.38, 2.781], [-4.66, -2.691, 4.684], [-6.215, 0.002, 4.687], [-3.106, -0.001, 4.689], [-4.66, 2.693, 4.686], [0.002, 0.001, 4.684], [-1.55, 2.692, 4.682], [-3.106, 5.377, 4.682], [-6.212, -3.586, 5.268], [-1.556, 4.483, 5.269], [-4.665, -0.9, 5.263], [-6.211, 1.796, 5.27], [-1.547, -0.901, 5.26], [-3.104, 1.799, 5.257], [-4.66, 4.487, 5.27], [-3.1, 1.802, 7.16], [-1.543, -0.905, 7.165], [-4.671, -0.9, 7.174], [-6.211, -3.587, 7.18], [-1.558, 4.484, 7.182], [-4.661, 4.491, 7.183], [-6.208, 1.8, 7.185], [-3.101, -0.0, 7.689], [-4.648, 2.698, 7.746], [-6.221, 0.005, 7.745], [-1.55, 2.69, 7.754], [-0.004, 0.004, 7.758], [-4.663, -2.692, 7.766], [-3.109, 5.38, 7.77], [-3.102, -0.01, 9.58], [-4.63, 2.692, 9.666], [-1.558, 2.685, 9.68], [-6.224, 0.009, 9.68], [-0.005, -0.0, 9.682], [-4.664, -2.679, 9.696], [-3.11, 5.379, 9.703], [-4.637, -0.863, 10.198], [-6.193, 1.824, 10.242], [-3.096, 1.734, 10.246], [-1.581, -0.88, 10.276], [-1.557, 4.47, 10.301], [-4.67, 4.478, 10.336], [-6.227, -3.585, 10.35], [-4.021, 0.369, 12.532], [-1.67, 0.978, 12.577], [-5.618, 2.176, 12.636], [-0.715, 3.234, 12.651], [-2.37, -1.364, 12.654], [-2.278, 4.984, 12.722], [-5.503, -4.027, 12.715], [-6.236, 0.041, 12.725], [-4.663, 4.416, 12.791], [-4.614, -1.909, 12.798], [-3.166, 2.711, 12.81], [-1.721, 7.282, 12.816], [-5.028, -0.482, 14.734], [-4.24, 1.765, 14.729], [-1.891, 2.234, 14.746], [-6.583, 1.291, 14.791], [-2.682, -0.012, 14.667], [-0.364, 0.436, 14.8], [-2.695, 6.264, 14.823], [-3.446, -2.255, 14.805], [-3.44, 4.021, 14.837], [-5.777, -2.725, 14.827], [-5.785, 3.551, 14.78], [-1.149, 4.436, 14.879], [-4.49, 3.092, 16.84], [-6.029, -1.355, 16.838], [-1.379, -0.464, 16.841], [-0.598, 1.774, 16.847], [-3.708, 5.355, 16.864], [-5.259, 0.876, 16.832], [-6.812, 2.665, 16.838], [-2.159, 3.553, 16.86], [-3.702, -0.912, 16.812], [-4.474, -3.162, 16.845], [-1.388, 5.807, 16.864], [-2.927, 1.315, 16.782], [-5.518, -4.065, 18.875], [-2.414, 4.902, 18.913], [-3.961, 0.446, 18.848], [-3.192, 2.664, 18.873], [-4.73, -1.81, 18.846], [-1.639, 7.154, 18.881], [-1.635, 0.877, 18.875], [-4.736, 4.448, 18.886], [-6.3, -0.013, 18.881], [-0.857, 3.118, 18.861], [-2.409, -1.364, 18.872], [-5.527, 2.222, 18.913], [-1.901, 2.218, 20.896], [-3.442, -2.267, 20.881], [-6.554, 1.338, 20.976], [-5.77, 3.554, 20.98], [-1.125, 4.464, 20.919], [-2.654, -0.019, 20.905], [-4.232, 1.782, 20.96], [-5.771, -2.7, 20.849], [-2.661, 6.254, 20.937], [-3.471, 4.007, 20.978], [-4.981, -0.459, 20.852], [-0.308, 0.434, 20.955]]}, "structure_relaxed_in_r2scan": {"lattice_angstrom": [[-1.553, 8.069, 0.0], [-6.212, -5.38, 0.0], [-1.08, -3.964, 36.992]], "species": ["Si", "Si", "Si", "Ni", "Ni", "Ni", "Ni", "Ni", "Ni", "Ni", "Ni", "Ni", "Ni", "Ni", "Ni", "Ni", "Si", "Si", "Si", "Ni", "N", "N", "N", "N", "N", "N", "N", "Al", "Al", "Al", "Al", "Al", "Al", "Al", "N", "N", "N", "N", "N", "N", "N", "Al", "Al", "Al", "Al", "Al", "Al", "Al", "N", "N", "N", "N", "N", "N", "N", "Al", "Al", "Al", "Al", "Al", "Al", "Al", "N", "N", "N", "N", "N", "N", "N", "Al", "Al", "Al", "Al", "Al", "Al", "Al", "N", "N", "N", "N", "N", "N", "N", "Al", "Al", "Al", "Al", "Al", "Al", "Al", "N", "N", "N", "N", "N", "N", "N", "Al", "Al", "Al", "Al", "Al", "Al", "Al", "N", "N", "N", "N", "N", "N", "N", "Al", "Al", "Al", "Al", "Al", "Al", "Al", "N", "N", "N", "N", "N", "N", "N", "Al", "Al", "Al", "Al", "Al", "Al", "Al", "N", "N", "N", "N", "N", "N", "N", "Al", "Al", "Al", "Al", "Al", "Al", "Al", "Ni", "Ni", "Ni", "Ni", "Ni", "Ni", "Ni", "Si", "Ni", "Si", "Si", "Si", "Ni", "Ni", "Ni", "Ni", "Si", "Ni", "Ni", "Ni", "Ni", "Ni", "Si", "Si", "Ni", "Ni", "Ni", "Si", "Si", "Si", "Ni", "Ni", "Ni", "Ni", "Ni", "Ni", "Ni", "Ni", "Ni", "Si", "Si", "Si", "Ni", "Ni", "Ni", "Ni", "Ni", "Ni", "Ni", "Ni", "Ni", "Si", "Si", "Si", "Ni", "Ni", "Ni", "Ni", "Ni", "Ni"], "cartesian_positions_angstrom": [[-5.721, 0.386, -14.103], [-4.19, 4.866, -14.112], [-1.066, 1.273, -14.032], [-4.951, 2.628, -14.11], [-2.626, 3.072, -14.054], [-6.489, -1.901, -14.003], [-3.424, 0.805, -14.095], [-7.229, 2.157, -14.023], [-1.846, 5.278, -14.003], [-4.902, -3.645, -13.972], [-1.834, -1.023, -13.738], [-4.205, -1.368, -13.518], [-6.472, -0.418, -12.086], [-3.768, 2.217, -12.097], [-1.347, 2.592, -12.016], [-0.505, 0.108, -11.966], [-2.862, 0.152, -12.008], [-5.254, -2.656, -11.979], [-2.352, 5.917, -11.965], [-5.905, 3.152, -12.025], [-4.665, 2.693, -10.368], [-3.045, 5.432, -10.366], [-4.695, -2.68, -10.261], [-3.109, -0.05, -10.233], [-6.209, -0.015, -10.186], [-6.213, -5.367, -10.082], [-1.55, 2.676, -10.087], [-4.63, 4.49, -9.799], [-6.204, 1.771, -9.695], [-4.687, -0.888, -9.655], [-3.119, 1.802, -9.676], [-1.523, 4.465, -9.643], [-1.535, -0.88, -9.598], [-6.237, -3.599, -9.574], [-4.644, 4.489, -7.857], [-6.195, 1.793, -7.77], [-4.652, -0.905, -7.76], [-3.122, 1.781, -7.768], [-1.568, 4.494, -7.744], [-1.568, -0.906, -7.726], [-6.197, -3.582, -7.697], [-4.66, 2.7, -7.191], [-6.21, 0.003, -7.177], [-4.636, -2.694, -7.17], [-1.562, 2.691, -7.174], [-3.116, 5.371, -7.159], [-7.752, 2.68, -7.169], [-3.117, 0.002, -7.15], [-4.645, -2.692, -5.272], [-6.209, -0.002, -5.274], [-3.108, 0.004, -5.26], [-4.659, 2.699, -5.285], [0.002, -0.008, -5.268], [-1.556, 2.689, -5.271], [-3.113, 5.375, -5.267], [-6.21, -3.589, -4.689], [-1.553, 4.482, -4.682], [-4.659, -0.898, -4.677], [-6.208, 1.792, -4.683], [-1.553, -0.897, -4.678], [-3.108, 1.799, -4.679], [-4.658, 4.481, -4.669], [-6.212, -3.586, -2.781], [-1.553, 4.483, -2.781], [-4.659, -0.897, -2.781], [-6.212, 1.793, -2.781], [-1.553, -0.897, -2.781], [-3.106, 1.793, -2.781], [-4.659, 4.483, -2.781], [-4.659, -2.69, -2.193], [-6.212, 0.0, -2.193], [-3.106, 0.0, -2.193], [-4.659, 2.69, -2.193], [0.0, 0.0, -2.193], [-1.553, 2.69, -2.193], [-3.106, 5.38, -2.193], [-4.659, -2.69, -0.294], [-6.212, 0.0, -0.294], [-3.106, 0.0, -0.294], [-4.659, 2.69, -0.294], [0.0, 0.0, -0.294], [-1.553, 2.69, -0.294], [-3.106, 5.38, -0.294], [-6.212, -3.586, 0.294], [-1.553, 4.483, 0.294], [-4.659, -0.897, 0.294], [-6.212, 1.793, 0.294], [-1.553, -0.897, 0.294], [-3.106, 1.793, 0.294], [-4.659, 4.483, 0.294], [-6.212, -3.586, 2.193], [-1.553, 4.483, 2.193], [-4.659, -0.897, 2.193], [-6.212, 1.793, 2.193], [-1.553, -0.897, 2.193], [-3.106, 1.793, 2.193], [-4.659, 4.483, 2.193], [-4.659, -2.69, 2.781], [-6.212, 0.0, 2.781], [-3.106, 0.0, 2.781], [-4.659, 2.69, 2.781], [0.0, 0.0, 2.781], [-1.553, 2.69, 2.781], [-3.106, 5.38, 2.781], [-4.661, -2.691, 4.678], [-6.216, 0.002, 4.681], [-3.107, -0.002, 4.683], [-4.661, 2.693, 4.68], [0.001, 0.001, 4.678], [-1.549, 2.692, 4.678], [-3.108, 5.377, 4.677], [-6.211, -3.587, 5.277], [-1.558, 4.484, 5.276], [-4.667, -0.901, 5.267], [-6.213, 1.796, 5.276], [-1.547, -0.902, 5.267], [-3.105, 1.799, 5.26], [-4.661, 4.487, 5.277], [-3.101, 1.8, 7.15], [-1.543, -0.906, 7.163], [-4.673, -0.902, 7.165], [-6.212, -3.589, 7.179], [-1.563, 4.484, 7.178], [-4.663, 4.492, 7.179], [-6.211, 1.799, 7.178], [-3.104, -0.001, 7.698], [-4.649, 2.696, 7.756], [-6.223, 0.003, 7.759], [-1.551, 2.688, 7.765], [-0.003, 0.001, 7.781], [-4.665, -2.691, 7.786], [-3.113, 5.38, 7.789], [-3.099, -0.009, 9.568], [-4.622, 2.693, 9.651], [-1.56, 2.684, 9.669], [-6.228, 0.007, 9.664], [-0.002, -0.006, 9.69], [-4.669, -2.675, 9.698], [-3.116, 5.381, 9.712], [-4.636, -0.851, 10.213], [-6.177, 1.818, 10.266], [-3.094, 1.733, 10.251], [-1.589, -0.871, 10.295], [-1.554, 4.466, 10.298], [-4.679, 4.468, 10.35], [-6.23, -3.583, 10.366], [-4.036, 0.347, 12.505], [-1.669, 0.972, 12.538], [-5.634, 2.154, 12.627], [-0.716, 3.238, 12.66], [-2.36, -1.36, 12.676], [-2.273, 4.973, 12.756], [-5.492, -4.023, 12.721], [-6.235, 0.033, 12.753], [-4.647, 4.396, 12.789], [-4.598, -1.925, 12.83], [-3.168, 2.684, 12.838], [-1.717, 7.285, 12.864], [-5.011, -0.486, 14.742], [-4.234, 1.766, 14.725], [-1.878, 2.219, 14.749], [-6.569, 1.288, 14.827], [-2.689, -0.012, 14.65], [-0.362, 0.436, 14.809], [-2.688, 6.261, 14.823], [-3.43, -2.272, 14.824], [-3.426, 4.019, 14.846], [-5.772, -2.727, 14.834], [-5.784, 3.538, 14.767], [-1.14, 4.429, 14.882], [-4.488, 3.101, 16.828], [-6.026, -1.35, 16.83], [-1.382, -0.468, 16.828], [-0.589, 1.772, 16.883], [-3.705, 5.353, 16.9], [-5.25, 0.875, 16.862], [-6.809, 2.667, 16.847], [-2.148, 3.551, 16.863], [-3.697, -0.909, 16.816], [-4.474, -3.166, 16.856], [-1.388, 5.8, 16.87], [-2.924, 1.313, 16.777], [-5.505, -4.073, 18.91], [-2.407, 4.89, 18.933], [-3.945, 0.442, 18.868], [-3.182, 2.663, 18.861], [-4.724, -1.814, 18.844], [-1.641, 7.151, 18.868], [-1.623, 0.87, 18.878], [-4.73, 4.445, 18.908], [-6.292, -0.014, 18.885], [-0.844, 3.117, 18.868], [-2.404, -1.365, 18.884], [-5.511, 2.218, 18.908], [-1.9, 2.219, 20.895], [-3.441, -2.253, 20.903], [-6.553, 1.349, 20.958], [-5.762, 3.552, 20.982], [-1.118, 4.465, 20.93], [-2.642, -0.024, 20.936], [-4.219, 1.787, 20.963], [-5.769, -2.69, 20.876], [-2.652, 6.258, 20.934], [-3.473, 4.009, 21.012], [-4.978, -0.454, 20.875], [-0.305, 0.443, 20.986]]}}], "notes_on_the_results": {"notes": ["the search could add or remove atoms at the chemical potentials given, as if from a reservoir, and the interface energy includes what that gained; had the two crystals been their only source, with pure elements left over, the same cells would give 2.63 J/m², or less if those elements reacted in turn"]}, "run_times": ["structure search with the learned potential PET-MAD, 3 runs (206 to 268 atoms): 1,002 to 1,763 s each on 16 vCPUs (AMD EPYC).", "r²SCAN relaxation in our DFT code (206 atoms): 220 s on 16 vCPUs (AMD EPYC).", "r²SCAN single point in our DFT code (206 atoms): 5,157 s on 16 vCPUs (Intel Xeon)."]}